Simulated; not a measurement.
{"formula": "Ca3Mn4Si4", "space_group": "I-43m", "property": "electric field gradients and quadrupole couplings", "method": {"name": "r²SCAN", "program": "dft", "known_error": "In our tests on 74 crystals, none a known magnet or with a U, 83 quadrupole couplings lay typically 10% from the measured ones, but small ones can be far off, and in four salts with nearly degenerate d orbitals Fe's Mössbauer splittings were mostly 1.6 to 3 times too large."}, "notes": ["The gradients are for atoms at rest. Vzz is the tensor's principal value of largest size. A coupling is the size of eQVzz/h, for the isotope's tabulated quadrupole moment Q (Stone, IAEA, INDC(NDS)-0833, 2021).", "The remaining notes are on the crystal's structure and ground state.", "r²SCAN can choose the wrong magnetic order, or give one to a crystal that really has none."], "caution": "Some of these results are doubtful; see the notes after them.", "values": {"sites": {"Ca": {"Vzz_1e21_V_per_m2": -4.51, "asymmetry": 0.05, "isotope": "43Ca", "quadrupole_coupling_size_MHz": 4.45, "highest_NQR_line_MHz": 0.953}, "Mn": {"Vzz_1e21_V_per_m2": -3.59, "asymmetry": 0.92, "Vzz_axis": "at 33° to its shortest bond (to Si)", "isotope": "55Mn", "quadrupole_coupling_size_MHz": 28.6, "highest_NQR_line_MHz": 7.68}, "Si": {"Vzz_1e21_V_per_m2": -3.56, "asymmetry": 0.36}}}, "structure": {"cell": {"a": 7.584}, "sites": [["Ca", "6b", 0, 0.5, 0.5], ["Mn", "8c", 0.129, 0.129, 0.129], ["Si", "8c", 0.3117, 0.3117, 0.3117]], "relaxed_in": "r²SCAN", "starting_structure": "a calculated one from the Alexandria database"}, "ground_state": {"method": "r²SCAN", "program": "dft", "energy_above_hull_meV_per_atom": 123, "magnetic_order": "antiferromagnetic"}, "notes_on_the_results": {"notes": ["By Löwdin's projections, Mn's d orbitals hold 5.65 electrons, and dxy + dx²−y² − (dxz + dyz)/2 − dz² is −0.13, with z along the axis of Vzz. These counts move charge from anions to cations, so they compare only between sites with like neighbours, and to about 0.03 electron. A positive imbalance makes Vzz more positive, but uneven p orbitals, which aren't counted, often outweigh it.", "The gradients are those of the magnetic state, whose order, uneven filling of the orbitals or slight distortion can give a site a gradient or an asymmetry that the structure's symmetry forbids. Where it makes a site's atoms differ, the largest is given. Vzz runs from −4.51 to −4.32 at Ca. An NQR line leaves out the hyperfine field of that order, which would split it.", "Where the asymmetry is near 1, Vzz's sign and axis say little.", "The remaining notes are on the crystal's structure and ground state.", "In its magnetic order, a distortion strains the crystal by up to 0.7% and shifts atoms by up to 0.03 Å, which is averaged out in the structure that is given.", "Calculated moments can open a gap as narrow as this crystal's in one that is really a metal, as r²SCAN's do in TaSe₂, though a real gap may also be wider."]}, "run_times": {"this_property": ["r²SCAN single point with electric field gradients (22 atoms, 5×5×5 k-mesh, spin-polarised): 26 s on 16 vCPUs (AMD EPYC).", "r²SCAN single point (22 atoms, 5×5×5 k-mesh, spin-polarised): 28 s on 16 vCPUs (AMD EPYC).", "Together these used 14 vCPU-minutes."]}}